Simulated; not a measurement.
{"material": "amorphous SiO₂/largely crystalline HfO₂ with an oxide layer of 50% B and 50% P", "family": "dipole layers between amorphous silica and largely crystalline hafnia", "design": {"dopant": "P", "codopant": "B", "share": 50}, "added_cations_1e14_per_cm2": {"B": 3.63, "P": 3.63}, "method": "Learned potentials made this structure. NEP89 quenched the two films, and PET-MAD relaxed them, and then, with every mass set to 25 u, melted the middle of the stack at 5000 K, held it at 3200 K for 4.5 ps, cooled it to 1400 K in 9 ps and then to 100 K, and relaxed it. r²SCAN at 500 eV (PAW, Γ point, dipole correction) then relaxed it for up to 12 steps, towards 0.12 eV/Å. Atoms tagged 0 stayed where the potentials put them, and those tagged 2 moved as one body. The undoped stacks' and crystalline oxides' values were calculated beforehand in the DFT code, with the same PAW files. A threshold shift is the vacuum step of a blank, which is the same stack with a layer of HfO₂, less this stack's. In trials with P alone, no chain of bonds joined the silica to the hafnia in 3 of 16 cells. The shift of such a cell is that of two separate faces with the oxide between them, and not of a bonded gate stack.", "check_against_measurements": "This method missed its check: for six elements, differences between mean shifts were 0.32 V off, where 0.25 was allowed and predicting no change gives 0.44. That supports a large change's direction, and not its size. The other quantities are unchecked. No measured shift was compared for B. No measured shift was compared for P.", "limits": "There is no silicon channel, gate metal or fixed charge, and the layer was put at the interface by hand. The potentials have no explicit long-range electrostatics. PET-MAD's energies favour large dipoles more than r²SCAN's do, so it probably exaggerates differences between layers. The slab's free faces can set its gap. The melt's height is fixed by an assumed volume for each oxide, which the added thickness mostly repeats.", "note": "This is one small glass. Its step scatters from glass to glass by 0.6 to 1.2 V, depending on the layer, so only the mean of many is a prediction. A state's shares are as the DFT code divides it among the atoms, and another division would give other shares.", "zero_of_the_shifts": "The blank only adds HfO₂ to HfO₂, which should shift nothing, yet its vacuum step lies 0.26 ± 0.05 V from that of the stack with no layer, for an unknown cause. So the zero of these shifts is unsure by about that much, and those from the blank were mostly more negative than the measured ones.", "threshold_shift_of_all_cells_V": {"mean": -0.343, "standard_error": 0.113, "cells": 126, "mean_from_the_stack_with_no_layer": -0.078}, "r2SCAN": {"vacuum_step_hafnia_less_silica_eV": -2.432, "slab_gap_eV": 3.378, "highest_filled_state_shares": {"O": 0.93, "Si": 0.01, "Hf": 0.0, "B": 0.0, "P": 0.06}, "lowest_empty_state_shares": {"O": 0.4, "Si": 0.0, "Hf": 0.6, "B": 0.0, "P": 0.0}, "threshold_shift_V": 1.885, "largest_force_left_eV_per_angstrom": 0.102, "dopants": {"B": {"effective_coordination_number": 2.95, "oxygen_bond_angstrom": 1.367, "share_of_its_oxygens_on_Si": 0.45, "share_of_its_oxygens_on_Hf": 0.36}, "P": {"effective_coordination_number": 3.91, "oxygen_bond_angstrom": 1.535, "share_of_its_oxygens_on_Si": 0.19, "share_of_its_oxygens_on_Hf": 0.69}}, "Si_O_Si_bridges": 44, "oxygens_on_one_Si": 8, "O_O_bonds": 0}, "structure_from_the_learned_potentials": {"cell_angstrom": [10.5, 10.5, 30.0], "elements": "O O Si Si O O O O O Si O O O Si Si Si O O Si O Si O O Si O Si O Si O O O O O O O Si Si O Si O Si Si Si O O O Si Si O Si O O O O Si O O Si O O O O O O Si O O O O O Si O Hf O O O O Hf Hf Hf O O O O O Hf O Hf O Hf O O O O Hf Hf O O Hf O O O Hf Hf Hf O O O O Hf O O Hf O O Hf Hf O O O O O O O O Hf O Hf O O O O Hf O O O Hf Hf O Hf O O Hf O O B O B P O P O P O O O O O O B O O O P B O O O", "tags": "010111000101001111101011001110110110000000100001010000011011101101010011221212221111212121112222121211121222112221121122122111121112122122211212111111111111111111111111", "positions_angstrom": [[4.548, 9.423, 6.49], [9.908, 3.638, 9.445], [1.286, 8.733, 9.099], [0.48, 2.544, 9.975], [5.215, 1.456, 13.227], [3.305, 0.715, 10.734], [8.358, 1.677, 8.66], [8.595, 7.397, 7.953], [8.01, 4.345, 7.765], [4.488, 6.16, 10.489], [7.079, 8.586, 6.0], [1.136, 0.652, 12.482], [4.397, 6.359, 8.877], [4.321, 5.8, 7.38], [5.73, 8.036, 12.382], [3.72, 9.388, 14.085], [8.985, 8.818, 10.131], [8.051, 4.972, 12.342], [9.097, 6.078, 11.831], [0.946, 1.65, 8.642], [9.373, 7.434, 9.35], [2.76, 8.645, 8.411], [5.863, 1.033, 9.829], [4.803, 2.848, 12.526], [8.089, 6.135, 5.774], [7.242, 4.876, 6.42], [9.251, 10.221, 12.355], [4.368, 1.662, 9.948], [5.155, 8.838, 13.639], [6.336, 0.711, 5.518], [4.65, 7.629, 11.21], [3.236, 5.327, 11.12], [6.229, 2.314, 7.557], [6.233, 6.65, 13.054], [0.058, 5.563, 12.173], [0.662, 1.818, 7.031], [0.393, 9.435, 6.424], [3.767, 2.085, 8.492], [6.037, 2.273, 5.96], [2.039, 2.406, 6.455], [8.977, 3.139, 8.229], [6.831, 1.205, 8.558], [2.232, 10.337, 11.58], [0.237, 0.528, 6.125], [6.647, 10.227, 7.937], [4.456, 2.57, 5.819], [3.451, 2.866, 7.074], [8.523, 8.927, 11.685], [1.895, 8.942, 5.982], [2.407, 4.219, 12.007], [9.952, 2.892, 6.946], [6.951, 3.549, 5.448], [3.434, 4.455, 7.356], [9.718, 8.455, 5.831], [8.378, 7.651, 6.366], [4.765, 2.898, 10.9], [1.563, 3.322, 10.885], [3.227, 8.516, 6.837], [10.092, 1.471, 10.829], [1.836, 4.932, 13.354], [2.892, 9.435, 12.711], [3.613, 6.975, 6.51], [5.746, 4.022, 13.09], [5.876, 5.379, 10.822], [6.135, 9.835, 6.439], [8.854, 6.202, 10.234], [0.512, 7.299, 9.275], [8.969, 7.579, 12.46], [0.296, 9.447, 8.037], [5.799, 5.492, 6.814], [6.474, 5.227, 12.332], [1.416, 9.443, 10.522], [1.455, 0.124, 23.022], [5.29, 8.879, 22.543], [1.12, 7.044, 20.932], [0.086, 0.128, 24.495], [0.656, 5.788, 18.694], [9.292, 1.874, 24.122], [1.454, 7.125, 23.021], [9.292, 8.873, 24.125], [8.96, 6.704, 20.748], [1.228, 2.027, 18.773], [3.805, 0.375, 20.586], [4.752, 8.205, 16.599], [5.335, 7.128, 24.501], [10.436, 5.657, 16.578], [8.147, 0.124, 24.551], [4.678, 5.128, 20.542], [2.567, 1.874, 22.739], [10.416, 5.236, 20.42], [3.925, 3.46, 21.04], [6.924, 1.855, 18.909], [0.087, 7.127, 24.496], [8.146, 3.625, 24.549], [4.039, 8.873, 24.126], [6.703, 7.125, 23.027], [6.096, 3.706, 17.132], [0.04, 5.38, 22.538], [2.557, 0.398, 18.852], [7.815, 1.875, 22.739], [6.502, 10.124, 16.915], [9.094, 0.387, 20.182], [7.515, 3.923, 18.45], [1.454, 3.625, 23.022], [4.628, 9.023, 20.562], [8.146, 7.124, 24.552], [5.335, 0.126, 24.5], [7.816, 5.376, 22.738], [8.128, 8.525, 19.582], [5.137, 1.966, 20.302], [7.817, 8.874, 22.739], [5.335, 3.626, 24.501], [4.039, 5.374, 24.127], [8.884, 4.646, 17.212], [1.085, 3.662, 20.94], [4.04, 1.873, 24.128], [7.481, 10.453, 18.842], [3.904, 7.064, 20.607], [0.04, 8.879, 22.539], [5.289, 5.379, 22.544], [3.332, 5.189, 18.969], [0.086, 3.626, 24.494], [2.894, 3.625, 24.549], [5.671, 9.04, 18.805], [0.354, 8.462, 18.905], [10.486, 2.001, 20.329], [6.334, 3.95, 20.322], [6.704, 0.124, 23.028], [6.348, 0.058, 20.785], [9.216, 3.589, 19.854], [7.361, 6.106, 18.854], [2.895, 0.124, 24.55], [2.306, 7.047, 19.188], [0.04, 1.879, 22.537], [2.568, 8.875, 22.735], [1.043, 0.099, 20.758], [9.291, 5.374, 24.124], [6.703, 3.625, 23.027], [5.288, 1.88, 22.543], [2.572, 3.623, 17.919], [2.931, 8.948, 19.378], [2.894, 7.124, 24.549], [10.051, 9.136, 20.559], [2.567, 5.375, 22.737], [9.684, 2.032, 13.315], [5.128, 3.093, 16.375], [9.207, 9.962, 17.663], [4.887, 1.283, 14.567], [10.494, 9.129, 17.475], [4.016, 10.406, 17.476], [5.199, 9.48, 17.346], [1.223, 4.219, 16.679], [7.696, 7.082, 19.947], [1.201, 10.054, 17.304], [10.302, 7.902, 16.6], [3.257, 3.11, 12.838], [5.461, 2.079, 15.504], [10.447, 5.735, 14.592], [4.0, 0.283, 14.861], [3.345, 7.92, 16.294], [2.932, 8.378, 15.086], [3.813, 2.09, 18.766], [6.909, 8.969, 11.76], [10.112, 1.046, 12.343], [0.577, 5.431, 13.449], [6.478, 7.184, 20.892], [2.612, 7.241, 17.162], [3.839, 3.496, 16.458]]}, "structure_after_r2SCAN": {"cell_angstrom": [10.5, 10.5, 30.0], "elements": "O O Si Si O O O O O Si O O O Si Si Si O O Si O Si O O Si O Si O Si O O O O O O O Si Si O Si O Si Si Si O O O Si Si O Si O O O O Si O O Si O O O O O O Si O O O O O Si O Hf O O O O Hf Hf Hf O O O O O Hf O Hf O Hf O O O O Hf Hf O O Hf O O O Hf Hf Hf O O O O Hf O O Hf O O Hf Hf O O O O O O O O Hf O Hf O O O O Hf O O O Hf Hf O Hf O O Hf O O B O B P O P O P O O O O O O B O O O P B O O O", "tags": "010111000101001111101011001110110110000000100001010000011011101101010011221212221111212121112222121211121222112221121122122111121112122122211212111111111111111111111111", "positions_angstrom": [[4.548, 9.423, 6.49], [9.91, 3.631, 9.45], [1.286, 8.733, 9.099], [0.482, 2.539, 9.973], [5.25, 1.413, 13.168], [3.31, 0.711, 10.734], [8.358, 1.677, 8.66], [8.595, 7.397, 7.953], [8.01, 4.345, 7.765], [4.515, 6.146, 10.48], [7.079, 8.586, 6.0], [1.159, 0.649, 12.486], [4.397, 6.359, 8.877], [4.321, 5.8, 7.38], [5.763, 8.012, 12.374], [3.74, 9.348, 14.066], [8.999, 8.812, 10.136], [8.073, 4.952, 12.337], [9.115, 6.058, 11.817], [0.946, 1.65, 8.642], [9.375, 7.431, 9.346], [2.76, 8.645, 8.411], [5.861, 1.019, 9.826], [4.835, 2.819, 12.495], [8.089, 6.135, 5.774], [7.242, 4.876, 6.42], [9.297, 10.199, 12.361], [4.37, 1.654, 9.937], [5.178, 8.805, 13.631], [6.336, 0.711, 5.518], [4.684, 7.61, 11.205], [3.275, 5.308, 11.131], [6.229, 2.314, 7.557], [6.258, 6.623, 13.044], [0.071, 5.515, 12.136], [0.662, 1.818, 7.031], [0.393, 9.435, 6.424], [3.767, 2.085, 8.492], [6.037, 2.273, 5.96], [2.039, 2.406, 6.455], [8.977, 3.139, 8.229], [6.831, 1.205, 8.558], [2.245, 10.328, 11.577], [0.237, 0.528, 6.125], [6.647, 10.227, 7.937], [4.456, 2.57, 5.819], [3.451, 2.866, 7.074], [8.56, 8.91, 11.693], [1.895, 8.942, 5.982], [2.444, 4.179, 11.987], [9.952, 2.892, 6.946], [6.951, 3.549, 5.448], [3.434, 4.455, 7.356], [9.718, 8.455, 5.831], [8.378, 7.651, 6.366], [4.781, 2.898, 10.874], [1.593, 3.296, 10.869], [3.227, 8.516, 6.837], [10.099, 1.479, 10.851], [1.842, 4.866, 13.332], [2.908, 9.414, 12.698], [3.613, 6.975, 6.51], [5.77, 3.993, 13.072], [5.906, 5.364, 10.806], [6.135, 9.835, 6.439], [8.85, 6.198, 10.228], [0.512, 7.299, 9.275], [9.015, 7.557, 12.459], [0.296, 9.447, 8.037], [5.799, 5.492, 6.814], [6.496, 5.202, 12.317], [1.414, 9.442, 10.525], [1.474, -0.121, 22.98], [5.309, 8.634, 22.501], [1.15, 6.814, 20.884], [0.106, -0.117, 24.453], [0.692, 5.556, 18.641], [9.311, 1.629, 24.08], [1.474, 6.879, 22.979], [9.311, 8.628, 24.083], [8.982, 6.434, 20.728], [1.258, 1.776, 18.733], [3.861, 0.127, 20.538], [4.86, 8.03, 16.489], [5.354, 6.882, 24.459], [10.439, 5.41, 16.526], [8.166, -0.121, 24.509], [4.698, 4.872, 20.498], [2.586, 1.629, 22.697], [10.465, 4.996, 20.372], [3.949, 3.213, 21.008], [6.991, 1.617, 18.892], [0.107, 6.882, 24.454], [8.166, 3.38, 24.507], [4.059, 8.628, 24.084], [6.723, 6.88, 22.985], [6.102, 3.528, 17.174], [0.059, 5.135, 22.496], [2.612, 0.159, 18.813], [7.834, 1.63, 22.697], [6.573, 9.944, 16.884], [9.156, 0.133, 20.146], [7.562, 3.684, 18.44], [1.474, 3.38, 22.98], [4.685, 8.764, 20.503], [8.166, 6.878, 24.51], [5.355, -0.119, 24.458], [7.835, 5.13, 22.696], [8.189, 8.273, 19.544], [5.163, 1.726, 20.258], [7.837, 8.629, 22.697], [5.355, 3.381, 24.459], [4.058, 5.129, 24.085], [8.919, 4.375, 17.193], [1.12, 3.422, 20.903], [4.059, 1.628, 24.086], [7.548, 10.218, 18.815], [3.939, 6.814, 20.551], [0.06, 8.634, 22.497], [5.308, 5.134, 22.502], [3.348, 4.93, 18.92], [0.106, 3.381, 24.452], [2.914, 3.38, 24.507], [5.734, 8.79, 18.742], [0.43, 8.204, 18.856], [10.521, 1.76, 20.286], [6.368, 3.698, 20.333], [6.724, -0.122, 22.986], [6.396, -0.196, 20.748], [9.265, 3.348, 19.831], [7.394, 5.861, 18.834], [2.914, -0.121, 24.508], [2.359, 6.811, 19.107], [0.059, 1.634, 22.495], [2.588, 8.63, 22.693], [1.097, -0.151, 20.726], [9.31, 5.129, 24.082], [6.722, 3.38, 22.985], [5.308, 1.635, 22.501], [2.591, 3.381, 17.847], [2.991, 8.71, 19.339], [2.913, 6.879, 24.507], [10.131, 8.872, 20.509], [2.586, 5.13, 22.695], [9.702, 2.004, 13.344], [5.182, 2.927, 16.354], [9.272, 9.701, 17.64], [4.952, 1.218, 14.508], [10.561, 8.885, 17.431], [4.082, 10.173, 17.443], [5.282, 9.273, 17.292], [1.262, 4.018, 16.605], [7.739, 6.842, 19.918], [1.26, 9.816, 17.272], [10.375, 7.658, 16.56], [3.294, 3.072, 12.823], [5.58, 1.976, 15.447], [10.403, 5.556, 14.554], [4.031, 0.253, 14.823], [3.441, 7.774, 16.23], [2.977, 8.322, 15.078], [3.852, 1.864, 18.731], [6.947, 8.946, 11.778], [10.136, 1.035, 12.356], [0.569, 5.324, 13.41], [6.51, 6.974, 20.846], [2.753, 7.053, 17.111], [3.874, 3.284, 16.415]]}, "run_times": ["melt and quench of 2 cells with the learned potential PET-MAD, 64 runs (168 atoms): 2,124 to 6,098 s each on 4 vCPUs (AMD EPYC, Intel Xeon).", "r²SCAN relaxation, 128 runs (168 atoms): 118 to 1,279 s each on 16 vCPUs (AMD EPYC, Intel Xeon).", "HSE06 single point, 4 runs (168 atoms): 417 to 1,063 s each on 16 vCPUs (AMD EPYC, Intel Xeon)."]}